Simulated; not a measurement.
{"formula": "Cs3SbS3", "space_group": "P2_13", "property": "Mössbauer parameters", "of": {"nucleus": "121Sb"}, "method": {"name": "r²SCAN+rVV10", "program": "dft", "known_error": "In our tests its isomer shifts missed 16 measured ones by 0.5 mm/s on average, and its quadrupole couplings missed 83 measured ones of various elements, three of them Sb's, by 10% in the median."}, "notes": ["The parameters are for atoms at rest. Velocities are for the γ ray of 37.13 keV. The coupling is eQVzz, for the ground level's tabulated quadrupole moment Q of −543 mb (Stone, IAEA, INDC(NDS)-0833, 2021).", "The isomer shift is against InSb, from the density at the nucleus by a straight line that is fitted to the measured shifts of 16 sites. In our tests that line put InSb itself at +0.47 mm/s, and not at zero. How well it ranks similar crystals hasn't been tested.", "Spin–orbit coupling is left out, which can move the gradients at and beside Sb. In our tests it moved some heavy elements' by next to nothing, and Bi's in Bi₂Se₃ by over half.", "The remaining notes are on the crystal's structure and ground state.", "The gap in r²SCAN+rVV10 is typically 20 to 30% too narrow, by our tests."], "caution": "The crystal's structure or ground state is in some doubt; see the notes after the results.", "structure": {"cell": {"a": 10.214}, "sites": [["Cs", "4a", 0.0595, 0.0595, 0.0595], ["Cs", "4a", 0.5636, 0.5636, 0.5636], ["Cs", "4a", 0.8197, 0.8197, 0.8197], ["Sb", "4a", 0.279, 0.279, 0.279], ["S", "12b", 0.0515, 0.2582, 0.3467]], "relaxed_in": "r²SCAN+rVV10", "starting_structure": "a calculated one from the Materials Project"}, "values": {"sites": {"Sb": {"isomer_shift_mm_per_s": -1.86, "quadrupole_coupling_mm_per_s": 11.52, "Vzz_1e21_V_per_m2": -26.3, "asymmetry": 0, "Vzz_axis": "along ⟨111⟩"}}}, "ground_state": {"method": "r²SCAN+rVV10", "program": "dft", "energy_above_hull_meV_per_atom": 0, "magnetic_order": "none"}, "notes_on_the_results": {"notes": ["By Löwdin's projections, Sb's valence shell holds 1.66 s and 2.61 p electrons, of which the p orbital along the axis of Vzz holds 1.09 electrons, and the two across it 0.76 each on average. These counts move charge from anions to cations, so they compare only between sites with like neighbours, and to about 0.03 electron. In our tests such counts followed large changes of a gradient, but not always those of about 10%. In a few test crystals an s electron was worth about −19 mm/s of shift, and a p electron +1.", "The remaining notes are on the crystal's structure and ground state.", "Learned potentials relaxed some other structures of this formula and put them higher, and DFT didn't calculate them, so one may still be lower."]}, "run_times": {"this_property": ["r²SCAN+rVV10 single point with electric field gradients (28 atoms, 54 k-points): 20 s on 16 vCPUs (AMD EPYC).", "r²SCAN+rVV10 single point (28 atoms, 54 k-points): 37 s on 16 vCPUs (AMD EPYC).", "Together these used 15 vCPU-minutes."]}}